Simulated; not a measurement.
{"material": "amorphous Ta₀.₆Ti₀.₄O₂.₃ on 4H-SiC", "family": "amorphous insulators on GaN and silicon carbide", "design": {"channel": "4H-SiC", "host": "Ta", "guest": "Ti", "share": 0.4, "nitrogen": 0}, "what": "one periodic stack of amorphous Ta₀.₆Ti₀.₄O₂.₃ and 4H-SiC(0001), with two interfaces", "formula": "Ta18Ti12C120H24O81Si120", "method": "Quenched from the melt with the learned potential PET-MAD, and partly relaxed in r²SCAN with the channel's inner planes held. The barriers use this stack's line-up, HSE06 edges for the channel, and dielectric-dependent PBE0 edges for the vibrating glass. The channel is two mirrored halves, whose backs are capped with hydrogen and face each other across a gap.", "check_against_measurements": {"summary": "Barriers for holes were compared with 18 photoemission values from three groups, mostly of simple oxides on GaN. A change of insulator within one group's values was 0.63 eV off, against 1.03 eV for predicting no change, but among the metal oxides alone it was hardly better than predicting no change. Barriers for electrons failed the same check (1.6 eV off, no better than no change), and oxynitrides, the interface's own dipole and the other properties are unchecked.", "properties": {"barrier for holes": {"bar": "missed, with an error in a change of 0.63 eV, where 0.5 was allowed and predicting no change gives 1.03", "least_change_taken_as_resolved": "0.65 eV"}}, "failed": {"barrier for electrons": "an error in a change of 1.63 eV, against a bar of 0.50 and 1.60 for predicting no change"}}, "caveats": ["The hybrid's gaps of these glasses can miss those of real films by about 2 eV either way. Silica's is 9.9 eV against a measured 8.9 (Afanas'ev and Stesmans, 2000), and MgO's barriers on GaN are 2.3 eV for holes and 0.1 for electrons, against a measured 1.2 and 2.8 (Supardan and colleagues, 2019)."], "caution": "Some of these results are doubtful; see the notes after them.", "quench_ps": 13.8, "barriers_ev": {"electrons": -0.304, "holes": 2.468}, "r2scan_gap_at_one_k_point_ev": 1.682, "largest_force_left_ev_angstrom": 0.098, "structure_from_learned_potential": {"lattice_angstrom": [[9.228, 5.328, 0.0], [-9.228, 5.328, 0.0], [0.0, 0.0, 45.451]], "sites_fractional": [["Si", 0.9972, 0.4988, 0.6029], ["Si", 0.1655, 0.8362, 0.6005], ["Si", 0.0, 0.997, 0.6038], ["Si", 0.1708, 0.3362, 0.6036], ["Si", 0.3332, 0.6734, 0.6056], ["Si", 0.3337, 0.1698, 0.6026], ["Si", 0.5003, 0.501, 0.6017], ["Si", 0.6593, 0.8302, 0.6062], ["Si", 0.4969, 0.0033, 0.604], ["Si", 0.6668, 0.3338, 0.6021], ["Si", 0.8336, 0.6667, 0.6015], ["Si", 0.8329, 0.1645, 0.6023], ["C", 0.1649, 0.6659, 0.5898], ["C", 0.3331, 0.0033, 0.5884], ["C", 0.1652, 0.1667, 0.5896], ["C", 0.334, 0.5056, 0.5895], ["C", 0.4987, 0.8366, 0.5902], ["C", 0.5011, 0.334, 0.5883], ["C", 0.6668, 0.6692, 0.5896], ["C", 0.8307, 0.9963, 0.591], ["C", 0.6666, 0.1664, 0.5891], ["C", 0.8326, 0.4993, 0.5885], ["C", 0.9985, 0.8335, 0.5876], ["C", 0.0008, 0.333, 0.5897], ["Si", 0.1666, 0.666, 0.5479], ["Si", 0.3336, 0.0009, 0.5473], ["Si", 0.1662, 0.1665, 0.5479], ["Si", 0.3333, 0.5016, 0.548], ["Si", 0.4998, 0.8338, 0.5484], ["Si", 0.5002, 0.3333, 0.5472], ["Si", 0.6665, 0.6677, 0.5479], ["Si", 0.8323, 0.9987, 0.5484], ["Si", 0.6663, 0.1661, 0.5476], ["Si", 0.8332, 0.4998, 0.5472], ["Si", 0.9997, 0.8336, 0.547], ["Si", 0.0004, 0.3333, 0.5478], ["C", 0.1667, 0.5, 0.5338], ["C", 0.3333, 0.8333, 0.5338], ["C", 0.1667, 1.0, 0.5338], ["C", 0.3333, 0.3333, 0.5338], ["C", 0.5, 0.6667, 0.5338], ["C", 0.5, 0.1667, 0.5338], ["C", 0.6667, 0.5, 0.5338], ["C", 0.8333, 0.8333, 0.5338], ["C", 0.6667, 1.0, 0.5338], ["C", 0.8333, 0.3333, 0.5338], ["C", 0.0, 0.6667, 0.5338], ["C", 0.0, 0.1667, 0.5338], ["Si", 0.1667, 0.5, 0.4921], ["Si", 0.3333, 0.8333, 0.4921], ["Si", 0.1667, 1.0, 0.4921], ["Si", 0.3333, 0.3333, 0.4921], ["Si", 0.5, 0.6667, 0.4921], ["Si", 0.5, 0.1667, 0.4921], ["Si", 0.6667, 0.5, 0.4921], ["Si", 0.8333, 0.8333, 0.4921], ["Si", 0.6667, 1.0, 0.4921], ["Si", 0.8333, 0.3333, 0.4921], ["Si", 0.0, 0.6667, 0.4921], ["Si", 0.0, 0.1667, 0.4921], ["C", 0.1667, 0.6667, 0.4783], ["C", 0.3333, 0.0, 0.4783], ["C", 0.1667, 0.1667, 0.4783], ["C", 0.3333, 0.5, 0.4783], ["C", 0.5, 0.8333, 0.4783], ["C", 0.5, 0.3333, 0.4783], ["C", 0.6667, 0.6667, 0.4783], ["C", 0.8333, 0.0, 0.4783], ["C", 0.6667, 0.1667, 0.4783], ["C", 0.8333, 0.5, 0.4783], ["C", 0.0, 0.8333, 0.4783], ["C", 0.0, 0.3333, 0.4783], ["Si", 0.1667, 0.6667, 0.4367], ["Si", 0.3333, 0.0, 0.4367], ["Si", 0.1667, 0.1667, 0.4367], ["Si", 0.3333, 0.5, 0.4367], ["Si", 0.5, 0.8333, 0.4367], ["Si", 0.5, 0.3333, 0.4367], ["Si", 0.6667, 0.6667, 0.4367], ["Si", 0.8333, 0.0, 0.4367], ["Si", 0.6667, 0.1667, 0.4367], ["Si", 0.8333, 0.5, 0.4367], ["Si", 0.0, 0.8333, 0.4367], ["Si", 0.0, 0.3333, 0.4367], ["C", 1.0, 0.5, 0.423], ["C", 0.1667, 0.8333, 0.423], ["C", 0.0, 0.0, 0.423], ["C", 0.1667, 0.3333, 0.423], ["C", 0.3333, 0.6667, 0.423], ["C", 0.3333, 0.1667, 0.423], ["C", 0.5, 0.5, 0.423], ["C", 0.6667, 0.8333, 0.423], ["C", 0.5, 1.0, 0.423], ["C", 0.6667, 0.3333, 0.423], ["C", 0.8333, 0.6667, 0.423], ["C", 0.8333, 0.1667, 0.423], ["Si", 1.0, 0.5, 0.3813], ["Si", 0.1667, 0.8333, 0.3813], ["Si", 0.0, 0.0, 0.3813], ["Si", 0.1667, 0.3333, 0.3813], ["Si", 0.3333, 0.6667, 0.3813], ["Si", 0.3333, 0.1667, 0.3813], ["Si", 0.5, 0.5, 0.3813], ["Si", 0.6667, 0.8333, 0.3813], ["Si", 0.5, 1.0, 0.3813], ["Si", 0.6667, 0.3333, 0.3813], ["Si", 0.8333, 0.6667, 0.3813], ["Si", 0.8333, 0.1667, 0.3813], ["C", 0.1667, 0.6667, 0.3675], ["C", 0.3333, 0.0, 0.3675], ["C", 0.1667, 0.1667, 0.3675], ["C", 0.3333, 0.5, 0.3675], ["C", 0.5, 0.8333, 0.3675], ["C", 0.5, 0.3333, 0.3675], ["C", 0.6667, 0.6667, 0.3675], ["C", 0.8333, 0.0, 0.3675], ["C", 0.6667, 0.1667, 0.3675], ["C", 0.8333, 0.5, 0.3675], ["C", 0.0, 0.8333, 0.3675], ["C", 0.0, 0.3333, 0.3675], ["H", 0.1667, 0.6667, 0.3439], ["H", 0.3333, 0.0, 0.3439], ["H", 0.1667, 0.1667, 0.3439], ["H", 0.3333, 0.5, 0.3439], ["H", 0.5, 0.8333, 0.3439], ["H", 0.5, 0.3333, 0.3439], ["H", 0.6667, 0.6667, 0.3439], ["H", 0.8333, 0.0, 0.3439], ["H", 0.6667, 0.1667, 0.3439], ["H", 0.8333, 0.5, 0.3439], ["H", 0.0, 0.8333, 0.3439], ["H", 0.0, 0.3333, 0.3439], ["Si", 0.0022, 0.5056, 0.002], ["Si", 0.1705, 0.8396, 0.9993], ["Si", 0.9997, 0.0075, 0.9996], ["Si", 0.1658, 0.3363, 0.0002], ["Si", 0.3346, 0.6729, 0.9992], ["Si", 0.3334, 0.1721, 0.0003], ["Si", 0.5056, 0.5107, 0.9989], ["Si", 0.6696, 0.8366, 0.0004], ["Si", 0.4987, 0.0024, 0.9995], ["Si", 0.6679, 0.3384, 0.9988], ["Si", 0.834, 0.6713, 0.0003], ["Si", 0.834, 0.1742, 0.0016], ["C", 0.1689, 0.6722, 0.0142], ["C", 0.3348, 0.006, 0.0139], ["C", 0.167, 0.1704, 0.0141], ["C", 0.3343, 0.5045, 0.0123], ["C", 0.5017, 0.837, 0.0135], ["C", 0.5016, 0.3395, 0.0126], ["C", 0.6691, 0.6712, 0.0151], ["C", 0.834, 0.0058, 0.0141], ["C", 0.6651, 0.1707, 0.0132], ["C", 0.8336, 0.5033, 0.0138], ["C", 0.0025, 0.8399, 0.0125], ["C", 0.0017, 0.3386, 0.015], ["Si", 0.1674, 0.6679, 0.0555], ["Si", 0.3335, 0.001, 0.0553], ["Si", 0.1666, 0.1669, 0.0554], ["Si", 0.3337, 0.501, 0.0547], ["Si", 0.5001, 0.8337, 0.0551], ["Si", 0.5005, 0.3347, 0.0548], ["Si", 0.6668, 0.6672, 0.0557], ["Si", 0.8334, 0.0006, 0.0555], ["Si", 0.6659, 0.1672, 0.0551], ["Si", 0.8329, 0.5003, 0.0554], ["Si", 0.0006, 0.8348, 0.0548], ["Si", 0.0005, 0.3342, 0.0559], ["C", 0.1667, 0.5, 0.0691], ["C", 0.3333, 0.8333, 0.0691], ["C", 0.1667, 1.0, 0.0691], ["C", 0.3333, 0.3333, 0.0691], ["C", 0.5, 0.6667, 0.0691], ["C", 0.5, 0.1667, 0.0691], ["C", 0.6667, 0.5, 0.0691], ["C", 0.8333, 0.8333, 0.0691], ["C", 0.6667, 1.0, 0.0691], ["C", 0.8333, 0.3333, 0.0691], ["C", 0.0, 0.6667, 0.0691], ["C", 0.0, 0.1667, 0.0691], ["Si", 0.1667, 0.5, 0.1108], ["Si", 0.3333, 0.8333, 0.1108], ["Si", 0.1667, 1.0, 0.1108], ["Si", 0.3333, 0.3333, 0.1108], ["Si", 0.5, 0.6667, 0.1108], ["Si", 0.5, 0.1667, 0.1108], ["Si", 0.6667, 0.5, 0.1108], ["Si", 0.8333, 0.8333, 0.1108], ["Si", 0.6667, 1.0, 0.1108], ["Si", 0.8333, 0.3333, 0.1108], ["Si", 0.0, 0.6667, 0.1108], ["Si", 0.0, 0.1667, 0.1108], ["C", 0.1667, 0.6667, 0.1247], ["C", 0.3333, 0.0, 0.1247], ["C", 0.1667, 0.1667, 0.1247], ["C", 0.3333, 0.5, 0.1247], ["C", 0.5, 0.8333, 0.1247], ["C", 0.5, 0.3333, 0.1247], ["C", 0.6667, 0.6667, 0.1247], ["C", 0.8333, 0.0, 0.1247], ["C", 0.6667, 0.1667, 0.1247], ["C", 0.8333, 0.5, 0.1247], ["C", 0.0, 0.8333, 0.1247], ["C", 0.0, 0.3333, 0.1247], ["Si", 0.1667, 0.6667, 0.1662], ["Si", 0.3333, 0.0, 0.1662], ["Si", 0.1667, 0.1667, 0.1662], ["Si", 0.3333, 0.5, 0.1662], ["Si", 0.5, 0.8333, 0.1662], ["Si", 0.5, 0.3333, 0.1662], ["Si", 0.6667, 0.6667, 0.1662], ["Si", 0.8333, 0.0, 0.1662], ["Si", 0.6667, 0.1667, 0.1662], ["Si", 0.8333, 0.5, 0.1662], ["Si", 0.0, 0.8333, 0.1662], ["Si", 0.0, 0.3333, 0.1662], ["C", 1.0, 0.5, 0.1799], ["C", 0.1667, 0.8333, 0.1799], ["C", 0.0, 0.0, 0.1799], ["C", 0.1667, 0.3333, 0.1799], ["C", 0.3333, 0.6667, 0.1799], ["C", 0.3333, 0.1667, 0.1799], ["C", 0.5, 0.5, 0.1799], ["C", 0.6667, 0.8333, 0.1799], ["C", 0.5, 1.0, 0.1799], ["C", 0.6667, 0.3333, 0.1799], ["C", 0.8333, 0.6667, 0.1799], ["C", 0.8333, 0.1667, 0.1799], ["Si", 1.0, 0.5, 0.2216], ["Si", 0.1667, 0.8333, 0.2216], ["Si", 0.0, 0.0, 0.2216], ["Si", 0.1667, 0.3333, 0.2216], ["Si", 0.3333, 0.6667, 0.2216], ["Si", 0.3333, 0.1667, 0.2216], ["Si", 0.5, 0.5, 0.2216], ["Si", 0.6667, 0.8333, 0.2216], ["Si", 0.5, 1.0, 0.2216], ["Si", 0.6667, 0.3333, 0.2216], ["Si", 0.8333, 0.6667, 0.2216], ["Si", 0.8333, 0.1667, 0.2216], ["C", 0.1667, 0.6667, 0.2355], ["C", 0.3333, 0.0, 0.2355], ["C", 0.1667, 0.1667, 0.2355], ["C", 0.3333, 0.5, 0.2355], ["C", 0.5, 0.8333, 0.2355], ["C", 0.5, 0.3333, 0.2355], ["C", 0.6667, 0.6667, 0.2355], ["C", 0.8333, 0.0, 0.2355], ["C", 0.6667, 0.1667, 0.2355], ["C", 0.8333, 0.5, 0.2355], ["C", 0.0, 0.8333, 0.2355], ["C", 0.0, 0.3333, 0.2355], ["H", 0.1667, 0.6667, 0.259], ["H", 0.3333, 0.0, 0.259], ["H", 0.1667, 0.1667, 0.259], ["H", 0.3333, 0.5, 0.259], ["H", 0.5, 0.8333, 0.259], ["H", 0.5, 0.3333, 0.259], ["H", 0.6667, 0.6667, 0.259], ["H", 0.8333, 0.0, 0.259], ["H", 0.6667, 0.1667, 0.259], ["H", 0.8333, 0.5, 0.259], ["H", 0.0, 0.8333, 0.259], ["H", 0.0, 0.3333, 0.259], ["Ta", 0.0544, 0.8113, 0.8216], ["O", 0.8475, 0.6672, 0.6373], ["O", 0.5765, 0.3033, 0.8472], ["O", 0.1609, 0.8426, 0.6361], ["O", 0.2048, 0.9953, 0.9101], ["Ta", 0.8, 0.9494, 0.8259], ["Ti", 0.183, 0.8081, 0.7628], ["O", 0.0052, 0.5086, 0.9658], ["O", 0.6218, 0.7595, 0.9079], ["O", 0.1925, 0.3791, 0.7485], ["O", 0.6161, 0.8713, 0.8513], ["O", 0.2581, 0.1454, 0.7464], ["Ti", 0.9711, 0.2837, 0.8227], ["O", 0.0848, 0.3807, 0.914], ["O", 0.769, 0.7305, 0.7498], ["O", 0.3625, 0.9573, 0.7546], ["Ti", 0.2631, 0.8234, 0.6702], ["O", 0.5706, 0.2585, 0.7421], ["O", 0.0782, 0.9004, 0.8586], ["O", 0.6562, 0.2179, 0.6879], ["O", 0.129, 0.4208, 0.8019], ["O", 0.6681, 0.1283, 0.878], ["O", 0.6746, 0.3269, 0.6386], ["O", 0.3326, 0.6886, 0.963], ["O", 0.7571, 0.1172, 0.8235], ["Ta", 0.3518, 0.3739, 0.666], ["O", 0.3268, 0.0073, 0.6854], ["O", 0.3359, 0.3579, 0.8502], ["O", 0.5639, 0.5981, 0.8227], ["O", 0.9174, 0.3358, 0.6988], ["O", 0.0001, 0.9739, 0.6394], ["Ta", 0.31, 0.1877, 0.9232], ["Ti", 0.8456, 0.4717, 0.7927], ["Ti", 0.9811, 0.8118, 0.6596], ["O", 0.0804, 0.7386, 0.6848], ["Ta", 0.2744, 0.548, 0.7755], ["O", 0.4125, 0.5508, 0.686], ["Ti", 0.6684, 0.3633, 0.9229], ["O", 0.8798, 0.9715, 0.8654], ["O", 0.0533, 0.3069, 0.858], ["Ta", 0.7402, 0.9369, 0.7419], ["O", 0.483, 0.0179, 0.6395], ["Ta", 0.011, 0.9478, 0.8924], ["O", 0.8601, 0.3621, 0.7641], ["O", 0.3258, 0.1791, 0.9639], ["Ta", 0.4954, 0.3971, 0.8254], ["O", 0.8567, 0.4432, 0.9079], ["O", 0.681, 0.8276, 0.9649], ["Ta", 0.5949, 0.1315, 0.8402], ["Ta", 0.7614, 0.3051, 0.727], ["Ta", 0.4255, 0.1481, 0.768], ["O", 0.1444, 0.3183, 0.9647], ["Ta", 0.9805, 0.1745, 0.9402], ["O", 0.6712, 0.3411, 0.9626], ["Ti", 0.4696, 0.157, 0.6671], ["O", 0.9703, 0.1099, 0.8111], ["O", 0.8674, 0.7938, 0.6915], ["O", 0.4663, 0.8913, 0.9083], ["O", 0.8171, 0.0545, 0.9162], ["Ta", 0.831, 0.3163, 0.6614], ["O", 0.1812, 0.2432, 0.6927], ["Ti", 0.6491, 0.6613, 0.7845], ["O", 0.9743, 0.4767, 0.6392], ["Ti", 0.336, 0.8361, 0.9412], ["O", 0.347, 0.1903, 0.6385], ["Ti", 0.8843, 0.7019, 0.7224], ["O", 0.4876, 0.2163, 0.9109], ["O", 0.8268, 0.6713, 0.9648], ["O", 0.6486, 0.5124, 0.916], ["O", 0.4804, 0.987, 0.9639], ["O", 0.4717, 0.59, 0.7679], ["O", 0.3388, 0.3717, 0.9089], ["O", 0.3346, 0.6973, 0.6415], ["O", 0.9431, 0.0449, 0.7356], ["O", 0.1894, 0.8428, 0.9638], ["O", 0.8828, 0.7991, 0.9147], ["O", 0.0636, 0.8208, 0.7387], ["O", 0.6395, 0.8372, 0.7094], ["O", 0.6933, 0.8695, 0.7849], ["O", 0.0991, 0.1489, 0.9078], ["O", 0.3892, 0.7962, 0.693], ["O", 0.192, 0.3425, 0.6391], ["O", 0.3086, 0.5976, 0.8692], ["Ta", 0.036, 0.5205, 0.9256], ["O", 0.1493, 0.7157, 0.8397], ["O", 0.9942, 0.0311, 0.9633], ["Ti", 0.3328, 0.7517, 0.8427], ["O", 0.352, 0.6962, 0.8069], ["O", 0.4617, 0.3076, 0.6859], ["O", 0.9994, 0.6622, 0.7901], ["O", 0.7199, 0.098, 0.7397], ["O", 0.4952, 0.4902, 0.637], ["Ta", 0.1373, 0.2022, 0.7312], ["Ta", 0.6444, 0.9382, 0.8921], ["O", 0.3916, 0.2853, 0.7939], ["O", 0.8477, 0.1902, 0.9657], ["O", 0.869, 0.3929, 0.8248], ["Ta", 0.2342, 0.4058, 0.8786], ["O", 0.633, 0.814, 0.6419], ["O", 0.8667, 0.8068, 0.8164], ["O", 0.6837, 0.4938, 0.7935], ["O", 0.1928, 0.939, 0.7964], ["O", 0.1727, 0.6993, 0.9139], ["O", 0.81, 0.5036, 0.7205], ["Ta", 0.6865, 0.6843, 0.9384], ["O", 0.2107, 0.6519, 0.7541], ["Ti", 0.502, 0.7412, 0.6751], ["O", 0.8332, 0.1715, 0.6393], ["O", 0.5264, 0.5375, 0.9635], ["O", 0.5447, 0.1512, 0.7986], ["O", 0.4219, 0.9564, 0.8439]]}, "structure_after_r2scan": {"lattice_angstrom": [[9.228, 5.328, 0.0], [-9.228, 5.328, 0.0], [0.0, 0.0, 45.451]], "sites_fractional": [["Si", 0.9965, 0.4959, 0.6028], ["Si", 0.1655, 0.8343, 0.6003], ["Si", 0.9991, 0.9937, 0.6041], ["Si", 0.1694, 0.3329, 0.6034], ["Si", 0.3327, 0.6695, 0.6047], ["Si", 0.3329, 0.1672, 0.6022], ["Si", 0.4995, 0.4985, 0.6021], ["Si", 0.6591, 0.8278, 0.6058], ["Si", 0.4958, 0.0003, 0.6034], ["Si", 0.6665, 0.3313, 0.6021], ["Si", 0.8336, 0.6642, 0.6013], ["Si", 0.8325, 0.1625, 0.6017], ["C", 0.1643, 0.6638, 0.5899], ["C", 0.3325, 0.0011, 0.5882], ["C", 0.1641, 0.1638, 0.5896], ["C", 0.3333, 0.5024, 0.5895], ["C", 0.4982, 0.8341, 0.59], ["C", 0.5008, 0.3325, 0.5886], ["C", 0.6663, 0.6664, 0.5898], ["C", 0.8306, 0.9944, 0.5911], ["C", 0.666, 0.1642, 0.589], ["C", 0.8321, 0.4971, 0.5885], ["C", 0.9983, 0.8313, 0.5876], ["C", 0.0007, 0.3311, 0.5895], ["Si", 0.1663, 0.6655, 0.5478], ["Si", 0.3334, 0.0006, 0.5472], ["Si", 0.1659, 0.1657, 0.5479], ["Si", 0.3332, 0.501, 0.5479], ["Si", 0.4998, 0.8334, 0.5482], ["Si", 0.5003, 0.3332, 0.5474], ["Si", 0.6665, 0.667, 0.5479], ["Si", 0.8324, 0.9982, 0.5483], ["Si", 0.6661, 0.1658, 0.5475], ["Si", 0.833, 0.4993, 0.5473], ["Si", 0.9996, 0.8334, 0.5469], ["Si", 0.0005, 0.3331, 0.5477], ["C", 0.1667, 0.5, 0.5338], ["C", 0.3333, 0.8333, 0.5338], ["C", 0.1667, 1.0, 0.5338], ["C", 0.3333, 0.3333, 0.5338], ["C", 0.5, 0.6667, 0.5338], ["C", 0.5, 0.1667, 0.5338], ["C", 0.6667, 0.5, 0.5338], ["C", 0.8333, 0.8333, 0.5338], ["C", 0.6667, 1.0, 0.5338], ["C", 0.8333, 0.3333, 0.5338], ["C", 0.0, 0.6667, 0.5338], ["C", 0.0, 0.1667, 0.5338], ["Si", 0.1667, 0.5, 0.4921], ["Si", 0.3333, 0.8333, 0.4921], ["Si", 0.1667, 1.0, 0.4921], ["Si", 0.3333, 0.3333, 0.4921], ["Si", 0.5, 0.6667, 0.4921], ["Si", 0.5, 0.1667, 0.4921], ["Si", 0.6667, 0.5, 0.4921], ["Si", 0.8333, 0.8333, 0.4921], ["Si", 0.6667, 1.0, 0.4921], ["Si", 0.8333, 0.3333, 0.4921], ["Si", 0.0, 0.6667, 0.4921], ["Si", 0.0, 0.1667, 0.4921], ["C", 0.1667, 0.6667, 0.4783], ["C", 0.3333, 0.0, 0.4783], ["C", 0.1667, 0.1667, 0.4783], ["C", 0.3333, 0.5, 0.4783], ["C", 0.5, 0.8333, 0.4783], ["C", 0.5, 0.3333, 0.4783], ["C", 0.6667, 0.6667, 0.4783], ["C", 0.8333, 0.0, 0.4783], ["C", 0.6667, 0.1667, 0.4783], ["C", 0.8333, 0.5, 0.4783], ["C", 0.0, 0.8333, 0.4783], ["C", 0.0, 0.3333, 0.4783], ["Si", 0.1667, 0.6667, 0.4367], ["Si", 0.3333, 0.0, 0.4367], ["Si", 0.1667, 0.1667, 0.4367], ["Si", 0.3333, 0.5, 0.4367], ["Si", 0.5, 0.8333, 0.4367], ["Si", 0.5, 0.3333, 0.4367], ["Si", 0.6667, 0.6667, 0.4367], ["Si", 0.8333, 0.0, 0.4367], ["Si", 0.6667, 0.1667, 0.4367], ["Si", 0.8333, 0.5, 0.4367], ["Si", 0.0, 0.8333, 0.4367], ["Si", 0.0, 0.3333, 0.4367], ["C", 1.0, 0.5, 0.423], ["C", 0.1667, 0.8333, 0.423], ["C", 0.0, 0.0, 0.423], ["C", 0.1667, 0.3333, 0.423], ["C", 0.3333, 0.6667, 0.423], ["C", 0.3333, 0.1667, 0.423], ["C", 0.5, 0.5, 0.423], ["C", 0.6667, 0.8333, 0.423], ["C", 0.5, 1.0, 0.423], ["C", 0.6667, 0.3333, 0.423], ["C", 0.8333, 0.6667, 0.423], ["C", 0.8333, 0.1667, 0.423], ["Si", 1.0, 0.5, 0.3813], ["Si", 0.1667, 0.8333, 0.3813], ["Si", 0.0, 0.0, 0.3813], ["Si", 0.1667, 0.3333, 0.3813], ["Si", 0.3333, 0.6667, 0.3813], ["Si", 0.3333, 0.1667, 0.3813], ["Si", 0.5, 0.5, 0.3813], ["Si", 0.6667, 0.8333, 0.3813], ["Si", 0.5, 1.0, 0.3813], ["Si", 0.6667, 0.3333, 0.3813], ["Si", 0.8333, 0.6667, 0.3813], ["Si", 0.8333, 0.1667, 0.3813], ["C", 0.1667, 0.6667, 0.3675], ["C", 0.3333, 0.0, 0.3675], ["C", 0.1667, 0.1667, 0.3675], ["C", 0.3333, 0.5, 0.3675], ["C", 0.5, 0.8333, 0.3675], ["C", 0.5, 0.3333, 0.3675], ["C", 0.6667, 0.6667, 0.3675], ["C", 0.8333, 0.0, 0.3675], ["C", 0.6667, 0.1667, 0.3675], ["C", 0.8333, 0.5, 0.3675], ["C", 0.0, 0.8333, 0.3675], ["C", 0.0, 0.3333, 0.3675], ["H", 0.1667, 0.6667, 0.3439], ["H", 0.3333, 0.0, 0.3439], ["H", 0.1667, 0.1667, 0.3439], ["H", 0.3333, 0.5, 0.3439], ["H", 0.5, 0.8333, 0.3439], ["H", 0.5, 0.3333, 0.3439], ["H", 0.6667, 0.6667, 0.3439], ["H", 0.8333, 0.0, 0.3439], ["H", 0.6667, 0.1667, 0.3439], ["H", 0.8333, 0.5, 0.3439], ["H", 0.0, 0.8333, 0.3439], ["H", 0.0, 0.3333, 0.3439], ["Si", 0.0017, 0.502, 0.0019], ["Si", 0.1704, 0.8356, 0.9993], ["Si", 0.9995, 0.003, 0.0], ["Si", 0.1644, 0.3318, 0.0001], ["Si", 0.3342, 0.669, 0.9996], ["Si", 0.3329, 0.1681, 0.0005], ["Si", 0.5039, 0.5055, 0.9995], ["Si", 0.6688, 0.8322, 0.0004], ["Si", 0.4984, 0.9988, 0.9994], ["Si", 0.6674, 0.3348, 0.9995], ["Si", 0.8336, 0.667, 0.0008], ["Si", 0.8333, 0.1701, 0.0013], ["C", 0.1682, 0.6687, 0.0141], ["C", 0.3344, 0.0026, 0.0138], ["C", 0.1668, 0.1671, 0.014], ["C", 0.3331, 0.5005, 0.0123], ["C", 0.5016, 0.8339, 0.0135], ["C", 0.5007, 0.3357, 0.0128], ["C", 0.6683, 0.6676, 0.0152], ["C", 0.8333, 0.002, 0.0139], ["C", 0.6649, 0.167, 0.0131], ["C", 0.8337, 0.5001, 0.0139], ["C", 0.0022, 0.8361, 0.0125], ["C", 0.0007, 0.3352, 0.0147], ["Si", 0.1672, 0.6673, 0.0554], ["Si", 0.3334, 0.0003, 0.0552], ["Si", 0.1665, 0.1664, 0.0554], ["Si", 0.3332, 0.5002, 0.0548], ["Si", 0.5002, 0.8332, 0.0551], ["Si", 0.5003, 0.3339, 0.055], ["Si", 0.6667, 0.6666, 0.0558], ["Si", 0.8331, 0.0, 0.0554], ["Si", 0.6659, 0.1664, 0.0551], ["Si", 0.8329, 0.4997, 0.0555], ["Si", 0.0007, 0.8342, 0.0549], ["Si", 0.0003, 0.3336, 0.0558], ["C", 0.1667, 0.5, 0.0691], ["C", 0.3333, 0.8333, 0.0691], ["C", 0.1667, 1.0, 0.0691], ["C", 0.3333, 0.3333, 0.0691], ["C", 0.5, 0.6667, 0.0691], ["C", 0.5, 0.1667, 0.0691], ["C", 0.6667, 0.5, 0.0691], ["C", 0.8333, 0.8333, 0.0691], ["C", 0.6667, 1.0, 0.0691], ["C", 0.8333, 0.3333, 0.0691], ["C", 0.0, 0.6667, 0.0691], ["C", 0.0, 0.1667, 0.0691], ["Si", 0.1667, 0.5, 0.1108], ["Si", 0.3333, 0.8333, 0.1108], ["Si", 0.1667, 1.0, 0.1108], ["Si", 0.3333, 0.3333, 0.1108], ["Si", 0.5, 0.6667, 0.1108], ["Si", 0.5, 0.1667, 0.1108], ["Si", 0.6667, 0.5, 0.1108], ["Si", 0.8333, 0.8333, 0.1108], ["Si", 0.6667, 1.0, 0.1108], ["Si", 0.8333, 0.3333, 0.1108], ["Si", 0.0, 0.6667, 0.1108], ["Si", 0.0, 0.1667, 0.1108], ["C", 0.1667, 0.6667, 0.1247], ["C", 0.3333, 0.0, 0.1247], ["C", 0.1667, 0.1667, 0.1247], ["C", 0.3333, 0.5, 0.1247], ["C", 0.5, 0.8333, 0.1247], ["C", 0.5, 0.3333, 0.1247], ["C", 0.6667, 0.6667, 0.1247], ["C", 0.8333, 0.0, 0.1247], ["C", 0.6667, 0.1667, 0.1247], ["C", 0.8333, 0.5, 0.1247], ["C", 0.0, 0.8333, 0.1247], ["C", 0.0, 0.3333, 0.1247], ["Si", 0.1667, 0.6667, 0.1662], ["Si", 0.3333, 0.0, 0.1662], ["Si", 0.1667, 0.1667, 0.1662], ["Si", 0.3333, 0.5, 0.1662], ["Si", 0.5, 0.8333, 0.1662], ["Si", 0.5, 0.3333, 0.1662], ["Si", 0.6667, 0.6667, 0.1662], ["Si", 0.8333, 0.0, 0.1662], ["Si", 0.6667, 0.1667, 0.1662], ["Si", 0.8333, 0.5, 0.1662], ["Si", 0.0, 0.8333, 0.1662], ["Si", 0.0, 0.3333, 0.1662], ["C", 1.0, 0.5, 0.1799], ["C", 0.1667, 0.8333, 0.1799], ["C", 0.0, 0.0, 0.1799], ["C", 0.1667, 0.3333, 0.1799], ["C", 0.3333, 0.6667, 0.1799], ["C", 0.3333, 0.1667, 0.1799], ["C", 0.5, 0.5, 0.1799], ["C", 0.6667, 0.8333, 0.1799], ["C", 0.5, 1.0, 0.1799], ["C", 0.6667, 0.3333, 0.1799], ["C", 0.8333, 0.6667, 0.1799], ["C", 0.8333, 0.1667, 0.1799], ["Si", 1.0, 0.5, 0.2216], ["Si", 0.1667, 0.8333, 0.2216], ["Si", 0.0, 0.0, 0.2216], ["Si", 0.1667, 0.3333, 0.2216], ["Si", 0.3333, 0.6667, 0.2216], ["Si", 0.3333, 0.1667, 0.2216], ["Si", 0.5, 0.5, 0.2216], ["Si", 0.6667, 0.8333, 0.2216], ["Si", 0.5, 1.0, 0.2216], ["Si", 0.6667, 0.3333, 0.2216], ["Si", 0.8333, 0.6667, 0.2216], ["Si", 0.8333, 0.1667, 0.2216], ["C", 0.1667, 0.6667, 0.2355], ["C", 0.3333, 0.0, 0.2355], ["C", 0.1667, 0.1667, 0.2355], ["C", 0.3333, 0.5, 0.2355], ["C", 0.5, 0.8333, 0.2355], ["C", 0.5, 0.3333, 0.2355], ["C", 0.6667, 0.6667, 0.2355], ["C", 0.8333, 0.0, 0.2355], ["C", 0.6667, 0.1667, 0.2355], ["C", 0.8333, 0.5, 0.2355], ["C", 0.0, 0.8333, 0.2355], ["C", 0.0, 0.3333, 0.2355], ["H", 0.1667, 0.6667, 0.259], ["H", 0.3333, 0.0, 0.259], ["H", 0.1667, 0.1667, 0.259], ["H", 0.3333, 0.5, 0.259], ["H", 0.5, 0.8333, 0.259], ["H", 0.5, 0.3333, 0.259], ["H", 0.6667, 0.6667, 0.259], ["H", 0.8333, 0.0, 0.259], ["H", 0.6667, 0.1667, 0.259], ["H", 0.8333, 0.5, 0.259], ["H", 0.0, 0.8333, 0.259], ["H", 0.0, 0.3333, 0.259], ["Ta", 0.0452, 0.7745, 0.8238], ["O", 0.8501, 0.6629, 0.6373], ["O", 0.5601, 0.2678, 0.8462], ["O", 0.1626, 0.8412, 0.636], ["O", 0.2034, 0.9812, 0.9099], ["Ta", 0.7842, 0.9019, 0.8265], ["Ti", 0.1661, 0.7635, 0.7644], ["O", 0.0049, 0.5016, 0.9656], ["O", 0.6208, 0.7384, 0.9075], ["O", 0.1749, 0.3334, 0.7493], ["O", 0.6019, 0.8301, 0.8511], ["O", 0.2476, 0.1047, 0.7446], ["Ti", 0.954, 0.2341, 0.8231], ["O", 0.0825, 0.3669, 0.9136], ["O", 0.7488, 0.6842, 0.7488], ["O", 0.3453, 0.914, 0.7554], ["Ti", 0.2691, 0.8204, 0.6692], ["O", 0.557, 0.218, 0.7399], ["O", 0.0688, 0.8774, 0.8592], ["O", 0.6512, 0.197, 0.6866], ["O", 0.1032, 0.3775, 0.8017], ["O", 0.6727, 0.1021, 0.8747], ["O", 0.6742, 0.3214, 0.6387], ["O", 0.3336, 0.6825, 0.9632], ["O", 0.7431, 0.0671, 0.8202], ["Ta", 0.3456, 0.3621, 0.6658], ["O", 0.3259, 0.0021, 0.6852], ["O", 0.3144, 0.3169, 0.8496], ["O", 0.5442, 0.5564, 0.8214], ["O", 0.9104, 0.305, 0.6986], ["O", 0.9974, 0.9656, 0.6398], ["Ta", 0.3132, 0.1726, 0.9231], ["Ti", 0.8262, 0.4298, 0.7943], ["Ti", 0.9838, 0.805, 0.6595], ["O", 0.0888, 0.7301, 0.6838], ["Ta", 0.2523, 0.5032, 0.7756], ["O", 0.3929, 0.5335, 0.6863], ["Ti", 0.6704, 0.3533, 0.9239], ["O", 0.8609, 0.9396, 0.8668], ["O", 0.0376, 0.2706, 0.8585], ["Ta", 0.7321, 0.9021, 0.7415], ["O", 0.4792, 0.0109, 0.6391], ["Ta", 0.0071, 0.9318, 0.893], ["O", 0.8468, 0.3393, 0.7633], ["O", 0.3248, 0.171, 0.9639], ["Ta", 0.473, 0.3547, 0.8249], ["O", 0.8579, 0.4342, 0.908], ["O", 0.679, 0.8184, 0.9648], ["Ta", 0.5967, 0.1069, 0.8376], ["Ta", 0.752, 0.2674, 0.7259], ["Ta", 0.4145, 0.1094, 0.7664], ["O", 0.1403, 0.3101, 0.9645], ["Ta", 0.9783, 0.1622, 0.9404], ["O", 0.6703, 0.3337, 0.9633], ["Ti", 0.4687, 0.1509, 0.6666], ["O", 0.961, 0.0649, 0.8134], ["O", 0.867, 0.7695, 0.6921], ["O", 0.4705, 0.8765, 0.9082], ["O", 0.8154, 0.0367, 0.9162], ["Ta", 0.8312, 0.3104, 0.6611], ["O", 0.1781, 0.2169, 0.6917], ["Ti", 0.6263, 0.6167, 0.7831], ["O", 0.9736, 0.4713, 0.6392], ["Ti", 0.3375, 0.829, 0.9417], ["O", 0.3449, 0.1852, 0.6383], ["Ti", 0.8657, 0.6611, 0.7218], ["O", 0.4919, 0.2006, 0.9117], ["O", 0.8262, 0.6621, 0.9652], ["O", 0.6451, 0.4978, 0.9167], ["O", 0.4811, 0.9816, 0.9636], ["O", 0.4487, 0.5456, 0.7669], ["O", 0.3391, 0.3534, 0.9081], ["O", 0.334, 0.6886, 0.6411], ["O", 0.9345, 0.0056, 0.7345], ["O", 0.1907, 0.8364, 0.9637], ["O", 0.8825, 0.7845, 0.9156], ["O", 0.0422, 0.768, 0.7407], ["O", 0.6334, 0.8051, 0.7095], ["O", 0.6832, 0.826, 0.7843], ["O", 0.0972, 0.1359, 0.9072], ["O", 0.4037, 0.8005, 0.6912], ["O", 0.1881, 0.3365, 0.639], ["O", 0.2995, 0.5647, 0.8688], ["Ta", 0.0378, 0.5106, 0.9256], ["O", 0.1496, 0.6909, 0.8428], ["O", 0.9937, 0.0218, 0.9634], ["Ti", 0.3336, 0.724, 0.8427], ["O", 0.332, 0.6542, 0.8069], ["O", 0.4655, 0.3048, 0.6853], ["O", 0.9882, 0.617, 0.7943], ["O", 0.7167, 0.0684, 0.7388], ["O", 0.4915, 0.489, 0.6377], ["Ta", 0.1278, 0.1638, 0.7296], ["Ta", 0.645, 0.9156, 0.8916], ["O", 0.3753, 0.2408, 0.7931], ["O", 0.8448, 0.1801, 0.9651], ["O", 0.83, 0.3268, 0.8253], ["Ta", 0.2204, 0.3734, 0.8789], ["O", 0.6324, 0.8098, 0.6415], ["O", 0.8543, 0.764, 0.8186], ["O", 0.6664, 0.4536, 0.7928], ["O", 0.1765, 0.8978, 0.7973], ["O", 0.1743, 0.6885, 0.9137], ["O", 0.7986, 0.4674, 0.7163], ["Ta", 0.6829, 0.6704, 0.9398], ["O", 0.19, 0.6065, 0.754], ["Ti", 0.4924, 0.7224, 0.6724], ["O", 0.8327, 0.168, 0.6388], ["O", 0.5221, 0.5269, 0.9638], ["O", 0.5415, 0.1201, 0.7961], ["O", 0.424, 0.9296, 0.8414]]}, "definitions": "The barrier for holes is the channel's valence edge less the insulator's, and that for electrons is the insulator's conduction edge less the channel's. By our own rule, the glass's valence edge passes over one filled level for every 20 anions, which in oxides usually puts it 0.2 to 0.7 eV under the highest, and with nitrogen can put it further. Its conduction edge passes over up to as many empty levels that are spread over fewer than ten atoms.", "notes_on_the_results": {"known_limit": "Against 12 measured cases on GaN and SiC, ten of this method's conduction edges were within about 0.8 eV, as often high as low. MgO's was about 3 eV too low, and that of an oxide of Al and Ti 1.5 eV too high. So a change in the barrier for electrons between insulators was no better than predicting none. "}, "run_times": ["r²SCAN and HSE06 on the channel's crystal (8 atoms): 8 s on 16 vCPUs (Intel Xeon).", "melt, quench and vibrations of the glass with PET-MAD, 6 runs (99 atoms): 1,526 to 2,087 s each on 4 vCPUs (AMD EPYC).", "r²SCAN relaxation of the glass in the DFT code, 6 runs (99 atoms): 142 to 1,364 s each on 16 vCPUs (AMD EPYC, Intel Xeon).", "levels of the glass in the DFT code, once with HSE06 and twice with dielectric-dependent PBE0, 6 runs (99 atoms): 264 to 452 s each on 16 vCPUs (AMD EPYC, Intel Xeon).", "melt and quench of the insulator on the channel with PET-MAD, 10 runs (279 atoms): 849 to 2,182 s each on 16 vCPUs (AMD EPYC, Intel Xeon).", "r²SCAN relaxation of the stack in the DFT code, 10 runs (375 atoms): 175 to 497 s each on 16 vCPUs (AMD EPYC, Intel Xeon)."]}